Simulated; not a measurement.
{"formula": "SrSbF5", "space_group": "Pbcm", "property": "phonon spectrum", "method": {"name": "harmonic phonons by finite displacements in r²SCAN", "program": "The DFT code for the forces and phonopy 4.13 for the interpolation, with our own scripts for the force constants and sums", "known_error": "In our tests of r²SCAN on insulators without moments, the highest optical frequency at Γ, without any longitudinal shift, was typically 1.3% from the measured one (91 crystals) and the entropy at 298 K 1.2% (62), with nine in ten within about 6 and 4%, but one soft polar mode was 30% too low."}, "notes": ["The force constants are from frozen waves at 12 distinct wavevectors, on a superlattice that is at least 17 Å across.", "The LO–TO splitting is from Born charges and ε∞ found by perturbation theory with r²SCAN.", "The optical frequencies at Γ are without the shift of the longitudinal modes.", "The sums over the modes are given whether or not the crystal survives to each temperature, and leave out anharmonicity and thermal expansion.", "An instability between the calculated wavevectors could be missed, as could a weak one to a uniform strain.", "The Debye temperature is that of a Debye spectrum with the same mean frequency, and can lie far from the usual one, which rests on the sound waves.", "The dispersion's lines are in the reciprocal axes of the conventional cell, and run from Γ up to the wave that doubles the primitive cell. A point with * is interpolated, which is least sure for the lowest branches, and can make a real mode imaginary. At ζ = 0 the longitudinal modes have their shift for that direction.", "Wavevectors q are in the reciprocal axes of the conventional cell.", "The values leave out spin–orbit coupling.", "The remaining notes are on the crystal's structure and ground state.", "The gap of a halide in r²SCAN is typically 25 to 35% too narrow, by our tests."], "caution": "The crystal's structure or ground state is in some doubt; see the notes after the results.", "values": {"has_imaginary_modes": false, "highest_frequency_cm-1": 553, "optical_frequencies_at_gamma_cm-1": [42, 44, 59, 60, 62, 69, 74, 76, 82, 83, 90, 103, 104, 106, 106, 108, 109, 113, 115, 121, 121, 125, 131, 134, 135, 135, 136, 139, 139, 149, 151, 155, 156, 169, 178, 179, 184, 206, 215, 217, 218, 220, 225, 235, 242, 243, 248, 249, 259, 263, 265, 282, 287, 287, 298, 301, 304, 314, 322, 323, 350, 352, 355, 363, 367, 373, 383, 384, 404, 409, 411, 417, 425, 427, 430, 437, 490, 517, 522, 537, 541], "highest_longitudinal_frequency_at_gamma_cm-1": 553, "frequencies_at_zone_boundary_cm-1": {"q = (0, 1/2, 0)": [31, 31, 47, 47, 56, 56, 62, 62, 68, 68, 68, 68, 91, 91, 95, 95, 102, 102, 107, 107, 108, 108, 126, 126, 126, 126, 135, 135, 137, 137, 149, 149, 152, 152, 158, 158, 169, 169, 192, 192, 214, 214, 216, 216, 222, 222, 228, 228, 245, 245, 256, 256, 270, 270, 286, 286, 297, 297, 310, 310, 328, 328, 333, 333, 363, 363, 371, 371, 378, 378, 407, 407, 410, 410, 422, 422, 432, 432, 462, 462, 532, 532, 541, 541], "q = (1/2, 0, 0)": [34, 41, 50, 55, 62, 64, 68, 68, 69, 85, 87, 92, 92, 98, 100, 101, 101, 104, 108, 112, 112, 114, 116, 117, 128, 130, 131, 133, 139, 144, 153, 156, 158, 159, 162, 165, 171, 178, 179, 194, 197, 210, 210, 211, 214, 216, 218, 227, 229, 230, 231, 244, 275, 280, 285, 302, 304, 310, 310, 311, 320, 320, 335, 348, 350, 355, 359, 368, 373, 378, 390, 395, 400, 408, 422, 425, 427, 432, 435, 442, 530, 533, 535, 539], "q = (0, 0, 1/2)": [35, 35, 35, 35, 51, 51, 60, 60, 67, 67, 75, 75, 80, 80, 95, 95, 109, 109, 110, 110, 116, 116, 119, 119, 130, 130, 130, 130, 144, 144, 147, 147, 164, 164, 166, 166, 171, 171, 180, 180, 208, 208, 217, 217, 232, 232, 239, 239, 248, 248, 252, 252, 269, 269, 278, 278, 288, 288, 304, 304, 330, 330, 350, 350, 353, 353, 366, 366, 395, 395, 399, 399, 412, 412, 429, 429, 430, 430, 484, 484, 520, 520, 539, 539], "q = (1/2, 1/2, 0)": [39, 39, 50, 50, 60, 60, 72, 72, 84, 84, 88, 88, 90, 90, 94, 94, 101, 101, 109, 109, 115, 115, 127, 127, 134, 134, 138, 138, 140, 140, 148, 148, 158, 158, 162, 162, 172, 172, 185, 185, 206, 206, 208, 208, 214, 214, 227, 227, 227, 227, 240, 240, 282, 282, 287, 287, 304, 304, 313, 313, 325, 325, 327, 327, 357, 357, 374, 374, 381, 381, 386, 386, 399, 399, 426, 426, 430, 430, 437, 437, 532, 532, 536, 536], "q = (0, 1/2, 1/2)": [40, 40, 40, 40, 50, 50, 50, 50, 74, 74, 74, 74, 92, 92, 92, 92, 106, 106, 106, 106, 119, 119, 119, 119, 134, 134, 134, 134, 144, 144, 144, 144, 155, 155, 155, 155, 179, 179, 179, 179, 215, 215, 215, 215, 222, 222, 222, 222, 252, 252, 252, 252, 273, 273, 273, 273, 301, 301, 301, 301, 334, 334, 334, 334, 366, 366, 366, 366, 392, 392, 392, 392, 422, 422, 422, 422, 447, 447, 447, 447, 536, 536, 536, 536], "q = (1/2, 0, 1/2)": [40, 40, 62, 62, 65, 65, 68, 68, 74, 74, 79, 79, 92, 92, 99, 99, 103, 103, 108, 108, 113, 113, 120, 120, 129, 129, 133, 133, 150, 150, 158, 158, 159, 159, 163, 163, 175, 175, 181, 181, 204, 204, 210, 210, 212, 212, 221, 221, 232, 232, 238, 238, 283, 283, 292, 292, 305, 305, 314, 314, 325, 325, 326, 326, 355, 355, 365, 365, 379, 379, 386, 386, 409, 409, 422, 422, 432, 432, 436, 436, 534, 534, 535, 535], "q = (1/2, 1/2, 1/2)": [45, 45, 45, 45, 64, 64, 64, 64, 87, 87, 87, 87, 94, 94, 94, 94, 107, 107, 107, 107, 119, 119, 119, 119, 132, 132, 132, 132, 143, 143, 143, 143, 166, 166, 166, 166, 176, 176, 176, 176, 206, 206, 206, 206, 218, 218, 218, 218, 235, 235, 235, 235, 287, 287, 287, 287, 309, 309, 309, 309, 323, 323, 323, 323, 367, 367, 367, 367, 380, 380, 380, 380, 414, 414, 414, 414, 435, 435, 435, 435, 534, 534, 534, 534]}, "dispersion_cm-1": {"(ζ, 0, 0)": {"ζ = 0": [0, 0, 0, 42, 44, 59, 60, 62, 69, 73, 76, 82, 83, 91, 103, 104, 106, 106, 109, 109, 115, 115, 121, 121, 125, 134, 135, 135, 136, 136, 139, 139, 149, 151, 155, 156, 169, 178, 184, 188, 206, 215, 217, 218, 220, 225, 235, 242, 243, 248, 249, 259, 263, 282, 287, 287, 298, 301, 304, 314, 321, 322, 337, 350, 352, 355, 363, 367, 373, 383, 384, 409, 411, 413, 417, 425, 430, 437, 475, 490, 517, 522, 537, 553], "ζ = 1/4": [33, 42, 43, 45, 52, 56, 74, 75, 75, 77, 78, 80, 82, 90, 91, 96, 99, 102, 105, 116, 120, 120, 122, 124, 125, 132, 134, 135, 140, 142, 146, 147, 148, 149, 160, 164, 165, 179, 181, 191, 205, 207, 213, 214, 221, 224, 227, 229, 235, 238, 240, 251, 275, 285, 288, 299, 299, 302, 305, 309, 317, 318, 336, 352, 353, 358, 359, 368, 375, 377, 386, 403, 405, 410, 421, 427, 429, 431, 461, 463, 522, 527, 538, 548], "ζ = 1/2": [34, 41, 50, 55, 62, 64, 68, 68, 69, 85, 87, 92, 92, 98, 100, 101, 101, 104, 108, 112, 112, 114, 116, 117, 128, 130, 131, 133, 139, 144, 153, 156, 158, 159, 162, 165, 171, 178, 179, 194, 197, 210, 210, 211, 214, 216, 218, 227, 229, 230, 231, 244, 275, 280, 285, 302, 304, 310, 310, 311, 320, 320, 335, 348, 350, 355, 359, 368, 373, 378, 390, 395, 400, 408, 422, 425, 427, 432, 435, 442, 530, 533, 535, 539]}, "(0, ζ, 0)": {"ζ = 0": [0, 0, 0, 42, 44, 59, 60, 62, 69, 73, 76, 82, 83, 91, 103, 104, 106, 106, 109, 109, 113, 115, 121, 121, 125, 131, 135, 135, 136, 137, 139, 139, 149, 151, 156, 167, 169, 178, 179, 184, 206, 215, 217, 218, 220, 225, 235, 242, 243, 248, 249, 259, 265, 276, 282, 287, 298, 301, 304, 314, 322, 323, 330, 350, 355, 363, 367, 373, 383, 384, 404, 409, 411, 411, 417, 427, 429, 430, 437, 490, 522, 537, 540, 541], "ζ = 1/4*": [16, 25, 33, 43, 49, 57, 59, 63, 66, 72, 73, 78, 89, 89, 96, 101, 102, 107, 109, 109, 110, 116, 119, 121, 126, 129, 131, 135, 135, 143, 145, 146, 147, 151, 158, 166, 168, 168, 187, 188, 209, 212, 217, 217, 224, 224, 231, 237, 243, 247, 253, 258, 266, 274, 283, 288, 299, 300, 302, 317, 322, 326, 329, 342, 360, 363, 367, 374, 378, 382, 406, 408, 408, 411, 419, 426, 428, 436, 441, 481, 525, 536, 540, 541], "ζ = 1/2": [31, 31, 47, 47, 56, 56, 62, 62, 68, 68, 68, 68, 91, 91, 95, 95, 102, 102, 107, 107, 108, 108, 126, 126, 126, 126, 135, 135, 137, 137, 149, 149, 152, 152, 158, 158, 169, 169, 192, 192, 214, 214, 216, 216, 222, 222, 228, 228, 245, 245, 256, 256, 270, 270, 286, 286, 297, 297, 310, 310, 328, 328, 333, 333, 363, 363, 371, 371, 378, 378, 407, 407, 410, 410, 422, 422, 432, 432, 462, 462, 532, 532, 541, 541]}, "(0, 0, ζ)": {"ζ = 0": [0, 0, 0, 42, 44, 59, 60, 62, 71, 73, 76, 82, 83, 91, 103, 104, 106, 106, 109, 109, 113, 115, 121, 123, 125, 131, 134, 135, 136, 139, 139, 149, 151, 155, 156, 169, 178, 179, 183, 184, 206, 215, 217, 220, 225, 235, 235, 242, 243, 249, 249, 259, 263, 265, 282, 287, 287, 298, 304, 314, 322, 323, 350, 350, 352, 355, 363, 367, 383, 384, 404, 409, 411, 417, 425, 427, 430, 437, 478, 490, 517, 522, 537, 541], "ζ = 1/4*": [18, 20, 26, 43, 49, 58, 60, 60, 65, 71, 72, 72, 85, 98, 99, 102, 103, 106, 109, 109, 109, 112, 119, 124, 126, 130, 133, 138, 138, 142, 143, 149, 152, 158, 165, 167, 175, 177, 181, 182, 206, 212, 217, 219, 228, 234, 236, 242, 245, 248, 248, 257, 265, 268, 277, 287, 287, 293, 302, 309, 327, 328, 350, 350, 352, 354, 364, 367, 387, 389, 402, 406, 410, 416, 426, 427, 430, 435, 480, 488, 518, 521, 537, 541], "ζ = 1/2": [35, 35, 35, 35, 51, 51, 60, 60, 67, 67, 75, 75, 80, 80, 95, 95, 109, 109, 110, 110, 116, 116, 119, 119, 130, 130, 130, 130, 144, 144, 147, 147, 164, 164, 166, 166, 171, 171, 180, 180, 208, 208, 217, 217, 232, 232, 239, 239, 248, 248, 252, 252, 269, 269, 278, 278, 288, 288, 304, 304, 330, 330, 350, 350, 353, 353, 366, 366, 395, 395, 399, 399, 412, 412, 429, 429, 430, 430, 484, 484, 520, 520, 539, 539]}}, "density_of_states": {"bin_width_cm-1": 40, "percent_of_modes": [2, 11, 14, 14, 7, 11, 5, 8, 6, 8, 8, 2, 0, 5]}, "mean_frequency_cm-1": 231, "mean_frequency_by_element_cm-1": {"Sr": 131, "Sb": 165, "F": 264}, "debye_temperature_of_the_mean_frequency_K": 443, "widest_gap_cm-1": 27, "branch_groups": [{"branches": 80, "range_cm-1": [0, 490], "kinetic_energy_percent": {"F": 71, "Sr": 15, "Sb": 14}}, {"branches": 4, "range_cm-1": [517, 553], "kinetic_energy_percent": {"F": 87, "Sb": 12}}], "zero_point_energy_meV_per_atom": 42.9, "vibrational_free_energy_meV_per_atom": {"50 K": 42, "100 K": 39, "200 K": 23, "298 K": -3, "600 K": -121, "1000 K": -337}, "vibrational_entropy_J_per_K_mol_atoms": {"50 K": 3.3, "100 K": 9.6, "200 K": 20.8, "298 K": 29.1, "600 K": 45.3, "1000 K": 57.8}, "isochoric_heat_capacity_J_per_K_mol_atoms": {"50 K": 6.0, "100 K": 12.5, "200 K": 19.3, "298 K": 22.0, "600 K": 24.1, "1000 K": 24.6}, "isochoric_specific_heat_at_298_K_J_per_g_K": 0.505, "mean_on_site_force_constant_N_per_m": {"Sr": 105, "Sb": 316, "F": 98}, "rms_displacement_along_one_axis_at_298_K_Å": {"Sr": 0.101, "Sb": 0.104, "F": 0.146}, "rms_displacement_along_one_axis_at_0_K_Å": {"Sr": 0.043, "Sb": 0.039, "F": 0.071}, "rms_displacement_by_axis_at_298_K_Å": {"Sr": {"a": 0.097, "b": 0.097, "c": 0.109}, "Sb": {"a": 0.11, "b": 0.112, "c": 0.086}, "F": {"a": 0.147, "b": 0.151, "c": 0.139}}}, "structure": {"cell": {"a": 4.403, "b": 8.801, "c": 11.179}, "sites": [["Sr", "4c", 0.013, 0.25, 0], ["Sb", "4d", 0.3922, 0.0541, 0.25], ["F", "4d", 0.0764, 0.2146, 0.25], ["F", "8e", 0.0897, 0.5117, 0.6129], ["F", "8e", 0.4743, 0.703, 0.1119]], "relaxed_in": "r²SCAN", "starting_structure": "a measured one from the Crystallography Open Database"}, "ground_state": {"method": "r²SCAN", "program": "dft", "energy_above_hull_meV_per_atom": 0, "magnetic_order": "none"}, "notes_on_the_results": {"notes": ["The zone's boundary is listed only where a wave doubles the cell. The softest mode there has 38% of its kinetic energy on Sb, 31% on F and 30% on Sr, and moves the atoms mostly along a. F moves furthest.", "The remaining notes are on the crystal's structure and ground state.", "Learned potentials relaxed some other structures of this formula and put them higher, and DFT didn't calculate them, so one may still be lower."]}, "run_times": {"this_property": ["r²SCAN single point (28 atoms, 32 k-points): 25 s on 4 vCPUs (AMD EPYC).", "r²SCAN single point, 104 runs: from 10 s (28 atoms, 32 k-points) to 80 s (56 atoms, 16 k-points) on 16 vCPUs, summing to 44 min.", "r²SCAN single point, 46 runs (112 atoms): from 44 s to 94 s (both of those: 8 k-points) on 16 vCPUs, summing to 47 min.", "r²SCAN DFPT permittivity and Born charges with their ground state (28 atoms, 24 k-points, further k-points of its own for the field's response): 21 s on 16 vCPUs (AMD EPYC).", "phonopy, phonon spectrum and thermal properties from given force constants (28 atoms): 6 s on 4 vCPUs (AMD EPYC).", "phonopy, phonon density of states from given force constants (28 atoms): 3 s on 4 vCPUs (AMD EPYC).", "phonopy, phonon dispersion from given force constants (28 atoms): 2 s on 4 vCPUs (AMD EPYC).", "Together these used 24 vCPU-hours."]}}